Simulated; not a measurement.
{"formula": "C11H13N3O9Zn", "space_group": "P-1", "property": "relaxed structure and formation energy", "method": {"name": "r²SCAN+rVV10", "program": "dft", "known_error": "On molecular and organic crystals with hydrogen in our tests, none with a Hubbard U, it put 14 formation energies 0.1 eV per atom below their measured enthalpies, and made volumes 5% too small, on average. Its competing phases and elements may have used any of our builds. Put on one zero, their energies agreed within 0.13 meV per atom in nine of ten, but about one magnetic run in fifty ended in another state."}, "notes": ["The hull is built from a list of measured and predicted phases of these elements, in the same method. Most of those were relaxed by a learned potential and then loosely by DFT, which in a few left the potential's cell as it was.", "The formation energy leaves out zero-point energy, which matters with so much hydrogen, and in our tests those of compounds rich in N–H bonds lay 0.06 to 0.19 eV per atom below their measured enthalpies.", "An organic compound can lie far above the hull and still keep, since its bonds change only over high barriers.", "The groups are judged by their atoms' distances, and leave out bonds to metals.", "A label such as N1 counts that element's sites, in the structure's order.", "The formation energy is relative to N₂ molecules, H₂ molecules, hcp Zn, graphite and O₂ molecules.", "Our list of phases has no other structure of this formula, so none was compared.", "The gap in r²SCAN+rVV10 is typically 20 to 30% too narrow, by our tests."], "structure": {"cell": {"a": 7.397, "b": 9.653, "c": 10.677, "alpha": 83, "beta": 74.62, "gamma": 71.84}, "sites": [["N", "2i", 0.0704, 0.416, 0.3218], ["N", "2i", 0.1715, 0.351, 0.4123], ["N", "2i", 0.3787, 0.422, 0.2541], ["H", "2i", 0.1205, 0.836, 0.4829], ["H", "2i", 0.1114, 0.9886, 0.1989], ["H", "2i", 0.1031, 0.2987, 0.4923], ["H", "2i", 0.1023, 0.0357, 0.5848], ["H", "2i", 0.1141, 0.2629, 0.8521], ["H", "2i", 0.1645, 0.7778, 0.3447], ["H", "2i", 0.1668, 0.5154, 0.1391], ["H", "2i", 0.1756, 0.5251, 0.6832], ["H", "2i", 0.1915, 0.8844, 0.6553], ["H", "2i", 0.3314, 0.3693, 0.6784], ["H", "2i", 0.3621, 0.9794, 0.446], ["H", "2i", 0.4665, 0.3084, 0.4249], ["H", "2i", 0.4716, 0.1634, 0.1548], ["Zn", "2i", 0.3909, 0.5152, 0.8461], ["C", "2i", 0.0843, 0.7505, 0.8963], ["C", "2i", 0.0925, 0.1378, 0.0332], ["C", "2i", 0.1715, 0.0067, 0.0963], ["C", "2i", 0.1741, 0.161, 0.9018], ["C", "2i", 0.1998, 0.4583, 0.2276], ["C", "2i", 0.3267, 0.8972, 0.0284], ["C", "2i", 0.3322, 0.0539, 0.834], ["C", "2i", 0.3559, 0.3545, 0.3711], ["C", "2i", 0.408, 0.7572, 0.0987], ["C", "2i", 0.407, 0.921, 0.8972], ["C", "2i", 0.4199, 0.086, 0.6959], ["O", "2i", 0.0611, 0.8006, 0.4257], ["O", "2i", 0.1485, 0.6323, 0.9602], ["O", "2i", 0.1677, 0.7737, 0.7814], ["O", "2i", 0.201, 0.9387, 0.5702], ["O", "2i", 0.3086, 0.4718, 0.6948], ["O", "2i", 0.3573, 0.7472, 0.2199], ["O", "2i", 0.3513, 0.1984, 0.6355], ["O", "2i", 0.4215, 0.016, 0.3574], ["O", "2i", 0.4684, 0.348, 0.9687]], "relaxed_in": "r²SCAN+rVV10", "before_relaxation": {"source": "a measured one from the Crystallography Open Database", "space_group": "P-1", "cell": {"a": 7.607, "b": 9.968, "c": 11.046, "alpha": 80.21, "beta": 72.59, "gamma": 69.38}, "sites": [["N", "2i", 0.0749, 0.4196, 0.3162], ["N", "2i", 0.1703, 0.352, 0.4061], ["N", "2i", 0.3796, 0.4216, 0.2537], ["H", "2i", 0.1041, 0.8115, 0.4879], ["H", "2i", 0.119, 0.9862, 0.1806], ["H", "2i", 0.1204, 0.3137, 0.4781], ["H", "2i", 0.1213, 0.0204, 0.5694], ["H", "2i", 0.1223, 0.2472, 0.8613], ["H", "2i", 0.1519, 0.7638, 0.3616], ["H", "2i", 0.1824, 0.5108, 0.1511], ["H", "2i", 0.1917, 0.5288, 0.7036], ["H", "2i", 0.2086, 0.8878, 0.6379], ["H", "2i", 0.3436, 0.3914, 0.681], ["H", "2i", 0.3705, 0.9831, 0.4216], ["H", "2i", 0.4441, 0.3123, 0.4128], ["H", "2i", 0.4855, 0.1489, 0.1443], ["Zn", "2i", 0.3896, 0.5182, 0.8468], ["C", "2i", 0.0856, 0.755, 0.8972], ["C", "2i", 0.0912, 0.1343, 0.0321], ["C", "2i", 0.1711, 0.003, 0.0941], ["C", "2i", 0.1741, 0.1595, 0.9035], ["C", "2i", 0.2061, 0.4601, 0.2266], ["C", "2i", 0.3279, 0.8964, 0.0281], ["C", "2i", 0.3335, 0.0548, 0.8375], ["C", "2i", 0.3508, 0.3533, 0.3671], ["C", "2i", 0.408, 0.7553, 0.0988], ["C", "2i", 0.4094, 0.9221, 0.9], ["C", "2i", 0.4212, 0.0893, 0.7015], ["O", "2i", 0.0657, 0.7941, 0.4292], ["O", "2i", 0.1528, 0.638, 0.9597], ["O", "2i", 0.163, 0.7786, 0.7839], ["O", "2i", 0.2018, 0.9357, 0.5671], ["O", "2i", 0.3066, 0.4759, 0.7049], ["O", "2i", 0.3551, 0.7449, 0.2166], ["O", "2i", 0.3576, 0.2031, 0.643], ["O", "2i", 0.4243, 0.0139, 0.3521], ["O", "2i", 0.4685, 0.3484, 0.9651]]}}, "values": {"formation_energy_eV_per_atom": -0.631, "energy_above_hull_meV_per_atom": 154, "cohesive_energy_eV_per_atom": 4.87, "band_gap_eV": 3.67, "gap_is_direct": false, "least_direct_gap_eV": 3.7, "density_g_per_cm3": 1.89, "volume_Å3_per_atom": 9.43, "magnetic_order": "none", "covalent_groups_of_non_metals_per_formula_unit": {"C2H3N3": 1, "H2O": 3, "C9H4O6": 1}, "dimensions_of_bonding": 1, "is_polar": false, "nearest_neighbours_Å": {"H–O": 0.98, "N–H": 1.03, "H–C": 1.08, "C–O": 1.23, "N–C": 1.31, "C–C": 1.39, "Zn–O": 1.97}, "neighbours": {"N1": "1 C at 1.31 Å and 1 N at 1.35 Å (C–N–N 104°)", "N2": "1 H at 1.03 Å, 1 C at 1.33 Å and 1 N at 1.35 Å (C–N–N 110°)", "N3": "2 C at 1.33 and 1.36 Å (105° apart) and 1 Zn at 1.98 Å", "H1": "1 O at 0.99 Å, facing 1 O at 1.76 Å (O–H···O 167°)", "H2, H5, H7, H12 and H13": "1 C at 1.08 Å", "H3": "1 N at 1.03 Å, facing 1 O at 1.77 Å (N–H···O 154°)", "H4, H6, H9, H10 and H11": "1 O at 0.98 to 1.00 Å, facing 1 O at 1.62 to 1.72 Å (O–H···O 161 to 172°)", "H8": "1 O at 0.99 Å, facing 1 N at 1.74 Å (O–H···N 167°)", "Zn": "5 O (3 at 1.97 to 2.00 and 2 at 2.65 to 2.68 Å) and 1 N at 1.98 Å [1 more O at 3.05 Å]", "C1, C9 and C11": "2 O at 1.23 to 1.32 Å (122° apart) and 1 C at 1.48 to 1.50 Å", "C2, C6 and C7": "3 C at 1.39 to 1.50 Å", "C3, C4 and C10": "1 H at 1.08 Å and 2 C at 1.39 to 1.40 Å (C–C–C 120 to 121°)", "C5 and C8": "1 H at 1.08 Å and 2 N at 1.31 to 1.36 Å (N–C–N 109 to 112°)", "O1 and O4": "2 H at 0.99 Å (105 to 107° apart)", "O2 and O9": "1 C at 1.28 Å and 1 Zn at 1.97 to 1.99 Å (C–O–Zn 107 to 108°)", "O3": "1 C at 1.25 Å and 1 Zn at 2.65 Å (C–O–Zn 76°)", "O5": "2 H at 0.98 and 0.99 Å (107° apart) and 1 Zn at 2.00 Å", "O6 and O7": "1 C at 1.23 to 1.25 Å", "O8": "1 H at 1.00 Å and 1 C at 1.32 Å"}, "shortest_distances_of_other_pairs_Å": {"Zn–C": 2.65, "Zn–Zn": 3.97}, "lowest_mixture_of_other_formulas": [{"formula": "(NH4)4(CO3)(HCO3)2·H2O", "space_group": "Fmm2", "share_of_atoms": 0.5, "formation_energy_eV_per_atom": -0.915, "structure_is_from": "the Materials Project"}, {"formula": "C", "share_of_atoms": 0.216}, {"formula": "NH4CH2O2N", "space_group": "Ibam", "share_of_atoms": 0.149, "formation_energy_eV_per_atom": -0.731, "structure_is_from": "the Materials Project"}, {"formula": "ZnCO3", "space_group": "R-3c", "share_of_atoms": 0.135, "formation_energy_eV_per_atom": -1.623, "structure_is_from": "the Materials Project"}], "energy_above_that_mixture_meV_per_atom": 154}, "measured": ["Measured at an unlisted temperature: a = 7.607 Å, b = 9.968 Å, c = 11.046 Å, α = 80.21°, β = 72.59° and γ = 69.38° (Yang et al., CrystEngComm, 2008; COD 7202119). The relaxed volume is 6.5% smaller. In the measured cell, the relaxed fractional coordinates put every atom but H within 0.13 Å of its measured place, and every H within 0.31 Å. A measured place of H is often rough, above all where it was found with X-rays, which hardly see H and put it too near the atom that it is bonded to."], "notes_on_the_results": {"notes": ["DFT reaches this structure both by itself and after a learned potential has taken the relaxation's first steps. No distortion of lower symmetry was looked for, except any that an order of spins or orbitals brings, so the crystal may be unstable against one.", "Its volume ends 6% smaller than in the measured structure from which it began. The calculation leaves out thermal and zero-point expansion.", "The strongest bonds, judged by their lengths, form chains and separate H₂O groups, and the shortest contact between those is H–O at 1.62 Å. Between atoms other than H it is O–O at 2.60 Å.", "No moments survive from a start with parallel spins.", "The band gap is indirect, from the zone-boundary point k = (0.5, 0, 0.5) to the zone-boundary point k = (0, 0, 0.5). The least direct gap lies at the zone-boundary point k = (0, 0, 0.5). Here k is in the reciprocal axes of the conventional cell."]}, "run_times": {"relaxation_and_ground_state": ["The learned potential PET-MAD, first guess at the structure, which DFT may not use (74 atoms): 57 s on 4 vCPUs (AMD EPYC).", "r²SCAN+rVV10 single point, 2 runs (74 atoms, 12 k-points, spin-polarised): 14 to 16 s each on 16 vCPUs (AMD EPYC).", "r²SCAN+rVV10 relaxation, 5 runs (74 atoms): from 16 s (18 k-points, 2 steps) to 39 s (12 k-points, 15 steps) on 16 vCPUs (AMD EPYC), summing to 2.5 min.", "r²SCAN+rVV10 single point with band energies, 2 runs (74 atoms, 18 k-points): 22 s (bands at 39 k-points) and 56 s (bands at 96 k-points) on 16 vCPUs (AMD EPYC).", "Together these used 73 vCPU-minutes."]}}